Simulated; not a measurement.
{"formula": "In3AlSb4", "space_group": "I-42m", "property": "point defect", "of": {"defect": "In on Al's site"}, "method": {"name": "HSE06 supercell at one k-point, with the atoms held where r²SCAN+rVV10 left them after a search in PBEsol, and corrected for its size", "program": "VASP 6.6.1, with our DFT code for the band gap and the permittivities, and pydefect 0.10.1 for the correction", "known_error": "This sort of defect wasn't checked systematically, but donors' levels deeper than 0.1 eV were 0.3 eV from measured ones on average, and anion vacancies' 0.5 eV."}, "notes": ["Charges from +2 to −2 were calculated, in a supercell of 48 atoms whose images lie 12.0 Å apart. There, at one mean-value k-point, away from Γ, VASP relaxed 17 defect structures with PBEsol, and then, with r²SCAN+rVV10, the best at each charge that the defect held. A relaxation stops, often at its first step in the second functional, once it is predicted to gain under 4 meV more in the first or 8 meV in the second, and that gain is counted. One that runs out of steps may have up to 50 meV left. The size correction (after Kumagai and Oba) uses a static permittivity of 15.1 to 15.2 by axis.", "An electron that might trap itself beside it wasn't sought. Only the nearest neighbours are listed, so longer bonds may be left out.", "The remaining notes are on the crystal's structure and ground state.", "Without spin–orbit coupling, a narrow gap in r²SCAN+rVV10 of a compound of Sb, Te, Hg or Tl can be too wide as well as too narrow.", "With spin–orbit coupling a gap in r²SCAN+rVV10 is usually too narrow, so it needn't be nearer the real one than the gap without."], "structure": {"cell": {"a": 6.425, "c": 12.845}, "sites": [["In", "2a", 0, 0, 0], ["In", "4d", 0, 0.5, 0.25], ["Al", "2b", 0, 0, 0.5], ["Sb", "8i", 0.2395, 0.2395, 0.3792]], "relaxed_in": "r²SCAN+rVV10", "starting_structure": "a guess, made by putting other elements into another crystal's structure, and relaxing or resizing it with learned potentials"}, "values": {"host_band_gap_eV": 0.83, "stable_charges": [0], "transition_levels": []}, "ground_state": {"method": "r²SCAN+rVV10", "program": "our DFT code", "energy_above_hull_meV_per_atom": 1, "magnetic_order": "none"}, "notes_on_the_results": {"notes": ["VASP then ran HSE06 on one of the defect's structures and on the perfect cell, with the atoms held. Those are the states that were stable in r²SCAN or might become so, and the hybrid hasn't tested any other charge. The valence-band top is the perfect cell's highest level, moved by r²SCAN's step from its k-point to the true top, and the gap of 0.8 eV is HSE06's by our DFT code. These values leave out spin–orbit coupling, which narrows the ground state's gap by 0.22 eV.", "The defect is neutral at every Fermi level, with no level found in the gap. No positive state was found to be stable in the gap. No negative state was found to be stable in the gap.", "Counting from the valence-band top, the study from r²SCAN+rVV10's energies, in the same gap, has no level in the gap.", "At a charge of 0, it has 4 Sb at 2.80 Å, where Al had 4 Sb at 2.67 Å."]}, "run_times": {"this_property": ["Our DFT code, r²SCAN single point, 2 runs (8 atoms): 7 s (32 k-points) and 11 s (147 k-points) on 4 vCPUs (AMD EPYC).", "Our DFT code, r²SCAN single point with band energies, 3 runs (8 atoms): from 11 s (5×5×5 k-mesh, bands at 3 k-points) to 20 s (5×5×5 k-mesh, bands at 61 k-points) on 4 vCPUs, summing to 48 s.", "Our DFT code, HSE06 single point with band energies (8 atoms, 75 k-points, bands at 1 k-point): 52 s on 16 vCPUs (AMD EPYC).", "Our DFT code, r²SCAN DFPT Γ-point phonons, permittivity and Born charges with their ground state (8 atoms, 147 k-points, further k-points of its own for the field's response): 71 s on 16 vCPUs (AMD EPYC).", "pydefect, finite-size charge corrections, 14 runs: 2 to 3 s each on 4 vCPUs (AMD EPYC), summing to 35 s.", "Its runs, timed or not, include those on the perfect crystal, and the semilocal search for the defect's structures."]}}